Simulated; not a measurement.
{"formula": "RbAgNpBr6", "space_group": "P-31c", "property": "refractive index and optical absorption", "method": {"name": "r²SCAN+rVV10 by independent particles, moved to HSE06's gap, without excitons, local fields, phonons or spin–orbit coupling", "program": "dft", "known_error": "We have no test on magnets, and in our tests on 54 other crystals with direct gaps over 1.2 eV, it missed the refractive index measured below the gap by 3% on average."}, "notes": ["In a magnet one shift for all transitions is crude, and those within an ion's own shell, which colour many such crystals, are missing. With Np, spin–orbit coupling could lower the edge by anything from almost nothing to about 1.2 eV, and no value from this spectrum is corrected for that. If p, d or f levels of Np form a band edge, spin–orbit coupling mixes them, which can brighten a weak or forbidden transition, though not one that parity forbids, and can shrink the spread between polarisations. r²SCAN+rVV10 misplaces the f levels of Np, so the transitions from or to them are unreliable.", "Spin–orbit coupling, which is left out, splits a partly filled f shell, and may change the gap and this spectrum markedly.", "The onsets share the error of HSE06's gap. We have no test on such magnets, and in our tests on four magnetic dioxides of actinides HSE06 missed the measured gap by 0.3 eV on average.", "The remaining notes are on the crystal's structure and ground state.", "A partly filled 5f shell has several states in r²SCAN, and a calculation can end in one that is up to 0.1 eV per atom above the lowest, with another gap and another ranking of the magnetic orders.", "The ground state's moments on neptunium are the spins alone, without the orbital moments that spin–orbit coupling brings. The real moments on neptunium, and their order, may be quite different, or they may vanish.", "r²SCAN puts the filled 5f levels of neptunium too high and the empty ones too low, so the real gap may be much wider than r²SCAN's, as it was by 1.5 to 2 eV in our tests of three dioxides.", "r²SCAN+rVV10 can choose the wrong magnetic order, or give one to a crystal that really has none."], "caution": "The crystal's structure or ground state is in some doubt; see the notes after the results.", "values": {"refractive_index_at_long_wavelengths": 1.83, "electronic_permittivity": 3.33, "refractive_index_at_589_nm": 1.91, "refractive_index_at_589_nm_by_polarisation": {"across c": 1.93, "along c": 1.87}, "birefringence_at_long_wavelengths": 0.03, "birefringence_at_589_nm": 0.062, "abbe_number": null, "onset_of_direct_absorption_at_1_per_μm_eV": 2.44, "onset_above_band_gap_eV": 0.07, "onset_of_direct_absorption_at_10_per_μm_eV": 3.63, "direct_absorption_at_589_nm_per_μm": 0, "efficiency_of_an_ideal_solar_cell_0.5_μm_thick_by_direct_absorption_percent": 10.1}, "structure": {"cell": {"a": 7.132, "c": 15.228}, "sites": [["Rb", "2b", 0, 0, 0], ["Ag", "2c", "1/3", "2/3", 0.25], ["Np", "2d", "2/3", "1/3", 0.25], ["Br", "12i", 0.0094, 0.3637, 0.6427]], "relaxed_in": "r²SCAN+rVV10", "starting_structure": "a calculated one from the Alexandria database"}, "ground_state": {"method": "r²SCAN+rVV10", "program": "dft", "energy_above_hull_meV_per_atom": 37, "magnetic_order": "ferromagnetic", "kind_of_order_is_decided_in_this_method": false}, "notes_on_the_results": {"notes": ["Every transition is moved up by 1.18 eV, which makes the least direct gap 2.37 eV, as in HSE06. That is also its band gap.", "The transition across r²SCAN+rVV10's least direct gap, at Γ, is weak: its Kane energy 2|p|²/m is 0.02 eV, as a mean over polarisations (0.03 across c and 0.00 along c). That is summed over the 2 transitions within about 0.03 eV of the lowest. No transition at that point up to 3.0 eV higher has a mean Kane energy of 1 eV.", "Some polarisation reaches 1 per μm at 2.42 eV, and at 2.50 eV all of them do, a spread of 0.08 eV. By axis, it is first reached at 2.42 eV across c and 2.50 eV along c.", "Up to 9 eV, the mean ε₂, smoothed by 0.1 eV, has 5 peaks, of which the lowest in energy and the most prominent are 0.79 at 2.6 eV, 0.84 at 3.7 eV, 2.7 at 5.9 eV and 3.0 at 7.6 eV.", "The mean index rises by 0.1372 from 656 to 486 nm, for an Abbe number of 6.7, which doesn't count, since the crystal absorbs at or near those wavelengths.", "Sunlight (AM1.5G) offers 7.9 mA/cm² above the band gap of 2.37 eV, of which a film 500 nm thick on a mirror, with no reflection at its front, absorbs 5.3. With only the radiative loss of a perfect absorber with that gap, a film's efficiency would be 10.1%.", "The remaining notes are on the crystal's structure and ground state.", "The magnetic order is undecided, since the lowest states are too close to rank with confidence.", "The gap depends on the order: in r²SCAN+rVV10 and on the same k-points, another state, with opposed spins and no net moment, has a gap that is 0.09 eV wider."]}, "run_times": {"this_property": ["HSE06 single point with band energies (18 atoms, 12 k-points, bands at 2 k-points, spin-polarised): 4.7 min on 16 vCPUs (Intel Xeon).", "HSE06 single point with band energies (18 atoms, 12 k-points, bands at 2 k-points, spin-polarised): 3.7 min on 32 vCPUs (Intel Xeon).", "PBEsol+U single point, 3 runs (18 atoms, 4 k-points, spin-polarised): 17 s to 2.6 min each on 4 vCPUs (Intel Xeon), summing to 3.4 min.", "PBEsol+U search for the lowest filling of the orbitals (18 atoms, 4 k-points, spin-polarised, light settings): 3.8 min on 4 vCPUs (Intel Xeon).", "r²SCAN+rVV10 single point with independent-particle optics, 2 runs (18 atoms, 96 k-points, spin-polarised): 92 s (1 k-point for the optics, 55 empty bands) and 14 min (137 empty bands, k·p interpolation between the k-points) on 16 vCPUs (Intel Xeon).", "Together these used 8.0 vCPU-hours."]}}